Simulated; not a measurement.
{"formula": "KLiHgBr4", "space_group": "P2_1/m", "property": "electric field gradients and quadrupole couplings", "method": {"name": "r²SCAN+rVV10", "program": "dft", "known_error": "These runs use's own PAW data, which differ from the ground state's."}, "notes": ["The gradients are for atoms at rest. Vzz is the tensor's principal value of largest size. A coupling is the size of eQVzz/h, for the isotope's tabulated quadrupole moment Q (Stone, IAEA, INDC(NDS)-0833, 2021). A site's number counts its element's sites in the structure's order.", "Spin–orbit coupling is left out, which can move the gradients at and beside Hg. In our tests it moved some heavy elements' by next to nothing, and Bi's in Bi₂Se₃ by over half.", "We haven't compared a gradient at Hg with measurement, so the known error doesn't cover it.", "The remaining notes are on the crystal's structure and ground state.", "The gap of a halide in r²SCAN+rVV10 is typically 25 to 35% too narrow, by our tests."], "caution": "Some of these results are doubtful; see the notes after them.", "structure": {"cell": {"a": 6.51, "b": 7.369, "c": 8.728, "beta": 101.13}, "sites": [["K", "2e", 0.2035, 0.25, 0.0603], ["Li", "2e", 0.3297, 0.25, 0.6841], ["Hg", "2e", 0.8071, 0.25, 0.6109], ["Br", "2e", 0.4508, 0.25, 0.429], ["Br", "2e", 0.6393, 0.25, 0.8988], ["Br", "4f", 0.0837, -0.0046, 0.7232]], "relaxed_in": "r²SCAN+rVV10", "starting_structure": "a calculated one from the Alexandria database"}, "values": {"sites": {"K": {"Vzz_1e21_V_per_m2": -0.66, "asymmetry": 0.21, "isotope": "39K", "quadrupole_coupling_size_MHz": 0.966, "highest_NQR_line_MHz": 0.487}, "Li": {"Vzz_1e21_V_per_m2": -0.026, "asymmetry": 0.37, "isotope": "7Li", "quadrupole_coupling_size_MHz": 0.025, "highest_NQR_line_MHz": 0.013}, "Hg": {"Vzz_1e21_V_per_m2": -26.0, "asymmetry": 0.94, "Vzz_axis": "towards a neighbouring Br", "isotope": "201Hg", "quadrupole_coupling_size_MHz": 243, "highest_NQR_line_MHz": 138}, "Br1": {"Vzz_1e21_V_per_m2": 38.9, "asymmetry": 0.29, "isotope": "79Br", "quadrupole_coupling_size_MHz": 290, "highest_NQR_line_MHz": 147}, "Br2": {"Vzz_1e21_V_per_m2": 10.6, "asymmetry": 0.56, "isotope": "79Br", "quadrupole_coupling_size_MHz": 79.4, "highest_NQR_line_MHz": 41.7}, "Br3": {"Vzz_1e21_V_per_m2": 25.2, "asymmetry": 0.23, "isotope": "79Br", "quadrupole_coupling_size_MHz": 188, "highest_NQR_line_MHz": 95.1}}}, "ground_state": {"method": "r²SCAN+rVV10", "program": "dft", "energy_above_hull_meV_per_atom": 47, "magnetic_order": "none"}, "notes_on_the_results": {"notes": ["Where the asymmetry is near 1, Vzz's sign and axis say little."]}, "run_times": {"this_property": ["r²SCAN+rVV10 single point with electric field gradients (14 atoms, 90 k-points): 42 s on 4 vCPUs (Intel Xeon)."]}}